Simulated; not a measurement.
{"material": "amorphous In₀.₆La₀.₄O₁.₅ on GaN", "family": "amorphous insulators on GaN and silicon carbide", "design": {"channel": "GaN", "host": "In", "guest": "La", "share": 0.4, "nitrogen": 0}, "what": "one cell of amorphous In₀.₆La₀.₄O₁.₅", "formula": "In25La17O63", "method": "Quenched from the melt with the learned potential PET-MAD, which also gave the vibrations, and relaxed with its cell in r²SCAN (our DFT code). The gap with vibrations is from one snapshot, so its difference from the gap at rest is noisy. A gap is at Γ. It passes over one filled level for every 20 anions, and up to as many empty ones that are spread over fewer than ten atoms. The optical permittivity is from r²SCAN in VASP.", "check_against_measurements": {"summary": "Barriers for holes were compared with 18 photoemission values from three groups, mostly of simple oxides on GaN. A change of insulator within one group's values was 0.63 eV off, against 1.03 eV for predicting no change, but among the metal oxides alone it was hardly better than predicting no change. Barriers for electrons failed the same check (1.6 eV off, no better than no change), and oxynitrides, the interface's own dipole and the other properties are unchecked.", "properties": {"barrier for holes": {"bar": "missed, with an error in a change of 0.63 eV, where 0.5 was allowed and predicting no change gives 1.03", "least_change_taken_as_resolved": "0.65 eV"}}, "failed": {"barrier for electrons": "an error in a change of 1.63 eV, against a bar of 0.50 and 1.60 for predicting no change"}}, "known_limit": "Against 12 measured cases on GaN and SiC, ten of this method's conduction edges were within about 0.8 eV, as often high as low. MgO's was about 3 eV too low, and that of an oxide of Al and Ti 1.5 eV too high. So a change in the barrier for electrons between insulators was no better than predicting none.", "caveats": ["By our own rule, a cell is partly crystallised if its cations' strongest Bragg peak is over half a perfect crystal's. Glassy ones have 0.15 to 0.4 of it, and some lie between.", "The hybrid's gaps of these glasses can miss those of real films by about 2 eV either way. Silica's is 9.9 eV against a measured 8.9 (Afanas'ev and Stesmans, 2000), and MgO's barriers on GaN are 2.3 eV for holes and 0.1 for electrons, against a measured 1.2 and 2.8 (Supardan and colleagues, 2019)."], "quench_ps": 13.8, "partly_crystallised": false, "density_g_cm3": 6.564, "optical_permittivity_zz": 4.263, "gap_ev": {"r2scan": 2.398, "hse06": 3.324, "dielectric_dependent_pbe0": 3.916, "dielectric_dependent_pbe0_with_vibrations": 3.669}, "cations": {"In": {"anions_around": 5.36, "median_bond_angstrom": 2.16}, "La": {"anions_around": 7.0, "median_bond_angstrom": 2.489}}, "largest_force_left_ev_angstrom": 0.035, "structure_from_learned_potential": {"lattice_angstrom": [[11.659, 0.0, 0.0], [0.0, 11.659, 0.0], [0.0, 0.0, 11.659]], "sites_fractional": [["In", 0.0502, 0.5512, 0.3967], ["O", 0.4185, 0.7473, 0.7962], ["In", 0.2988, 0.5849, 0.5627], ["La", 0.207, 0.672, 0.8296], ["In", 0.3892, 0.826, 0.6382], ["La", 0.2748, 0.1003, 0.4278], ["O", 0.9225, 0.3232, 0.7462], ["In", 0.2773, 0.1166, 0.7619], ["La", 0.0895, 0.367, 0.6363], ["O", 0.1308, 0.3894, 0.4084], ["La", 0.0103, 0.2296, 0.9197], ["O", 0.3113, 0.984, 0.2237], ["O", 0.976, 0.2234, 0.5177], ["O", 0.2417, 0.7363, 0.1378], ["O", 0.0127, 0.7783, 0.8015], ["O", 0.5614, 0.5953, 0.0617], ["O", 0.9438, 0.6951, 0.4192], ["In", 0.7663, 0.9342, 0.6626], ["O", 0.3982, 0.9088, 0.4779], ["O", 0.6866, 0.1248, 0.9628], ["La", 0.9835, 0.2856, 0.3095], ["In", 0.5924, 0.5355, 0.5924], ["O", 0.036, 0.565, 0.5887], ["In", 0.8375, 0.7321, 0.8271], ["In", 0.5008, 0.4259, 0.113], ["O", 0.4255, 0.0454, 0.0093], ["La", 0.2596, 0.186, 0.1321], ["O", 0.6881, 0.6057, 0.4522], ["O", 0.7575, 0.2331, 0.3891], ["O", 0.7982, 0.6167, 0.1937], ["O", 0.6572, 0.7097, 0.8773], ["O", 0.5672, 0.1906, 0.1659], ["La", 0.7487, 0.4287, 0.8507], ["O", 0.7022, 0.0945, 0.5997], ["In", 0.9061, 0.4909, 0.0889], ["O", 0.4279, 0.211, 0.8112], ["La", 0.5861, 0.7857, 0.426], ["In", 0.7381, 0.2405, 0.1031], ["In", 0.7156, 0.7094, 0.0568], ["O", 0.8631, 0.343, 0.9887], ["O", 0.2294, 0.736, 0.6317], ["O", 0.1231, 0.506, 0.9586], ["In", 0.5294, 0.0326, 0.5635], ["In", 0.8516, 0.5962, 0.5481], ["O", 0.1028, 0.0562, 0.7593], ["In", 0.505, 0.612, 0.8749], ["O", 0.871, 0.8231, 0.0802], ["O", 0.831, 0.7507, 0.6469], ["In", 0.2901, 0.9101, 0.0453], ["O", 0.3395, 0.5111, 0.1876], ["O", 0.1092, 0.1262, 0.3056], ["O", 0.5415, 0.4788, 0.7621], ["O", 0.3435, 0.2603, 0.3012], ["La", 0.522, 0.9768, 0.1869], ["In", 0.8933, 0.7653, 0.2577], ["O", 0.2155, 0.1941, 0.6024], ["O", 0.7701, 0.9058, 0.8372], ["O", 0.376, 0.4397, 0.4958], ["La", 0.5541, 0.2558, 0.3642], ["La", 0.2492, 0.8196, 0.3367], ["La", 0.7899, 0.2887, 0.5784], ["O", 0.442, 0.1769, 0.5194], ["O", 0.1623, 0.0341, 0.0259], ["O", 0.2234, 0.6161, 0.3956], ["In", 0.2944, 0.4295, 0.3423], ["In", 0.0537, 0.0804, 0.586], ["O", 0.6174, 0.3531, 0.9945], ["O", 0.1512, 0.9516, 0.5051], ["O", 0.6464, 0.8817, 0.0613], ["O", 0.0542, 0.8471, 0.272], ["O", 0.4581, 0.7784, 0.2767], ["In", 0.5154, 0.1975, 0.9692], ["O", 0.3767, 0.3222, 0.0272], ["In", 0.1819, 0.5695, 0.1122], ["In", 0.4187, 0.6789, 0.1356], ["O", 0.1883, 0.2727, 0.8303], ["In", 0.0628, 0.9333, 0.8827], ["O", 0.4401, 0.8183, 0.0278], ["In", 0.7375, 0.4909, 0.316], ["O", 0.5971, 0.8755, 0.6236], ["O", 0.7607, 0.5019, 0.6663], ["O", 0.5908, 0.0275, 0.3796], ["La", 0.0216, 0.0106, 0.1681], ["O", 0.819, 0.3738, 0.2026], ["O", 0.4036, 0.9917, 0.7157], ["La", 0.7902, 0.0395, 0.3889], ["O", 0.5712, 0.4385, 0.2752], ["O", 0.263, 0.4819, 0.7173], ["O", 0.8388, 0.59, 0.949], ["O", 0.9468, 0.0403, 0.9627], ["La", 0.0341, 0.7971, 0.5806], ["O", 0.3484, 0.5674, 0.9525], ["O", 0.6002, 0.361, 0.5475], ["In", 0.7873, 0.9804, 0.0106], ["O", 0.8325, 0.0956, 0.1796], ["O", 0.2202, 0.8544, 0.8912], ["In", 0.2745, 0.4094, 0.9008], ["O", 0.7535, 0.8522, 0.3297], ["O", 0.9119, 0.9668, 0.5626], ["O", 0.0374, 0.5293, 0.2082], ["La", 0.4268, 0.3276, 0.6536], ["O", 0.882, 0.4528, 0.428], ["O", 0.0785, 0.2589, 0.1111], ["La", 0.5384, 0.8996, 0.8732], ["O", 0.4651, 0.6636, 0.5594]]}, "structure_after_r2scan": {"lattice_angstrom": [[11.49, 0.152, -0.228], [0.152, 11.83, 0.084], [-0.228, 0.084, 11.62]], "sites_fractional": [["In", 0.0524, 0.5437, 0.3903], ["O", 0.4, 0.7517, 0.8005], ["In", 0.3013, 0.5871, 0.57], ["La", 0.1945, 0.6826, 0.8239], ["In", 0.3831, 0.834, 0.6381], ["La", 0.2724, 0.1105, 0.4288], ["O", 0.926, 0.3167, 0.737], ["In", 0.2719, 0.1176, 0.7815], ["La", 0.0918, 0.3651, 0.6323], ["O", 0.1421, 0.3855, 0.4097], ["La", 0.0125, 0.2075, 0.9115], ["O", 0.307, 0.9776, 0.2276], ["O", 0.9845, 0.2104, 0.5074], ["O", 0.2455, 0.7445, 0.1581], ["O", 0.0001, 0.7562, 0.7651], ["O", 0.557, 0.5982, 0.0542], ["O", 0.9339, 0.6788, 0.41], ["In", 0.7708, 0.9303, 0.6622], ["O", 0.4053, 0.9188, 0.4802], ["O", 0.6881, 0.1155, 0.9655], ["La", 0.9781, 0.2818, 0.3075], ["In", 0.5846, 0.5319, 0.5937], ["O", 0.0374, 0.559, 0.5838], ["In", 0.821, 0.6986, 0.7896], ["In", 0.4995, 0.4336, 0.1036], ["O", 0.4233, 0.0453, 0.0138], ["La", 0.2536, 0.2079, 0.1339], ["O", 0.6804, 0.5876, 0.4519], ["O", 0.7617, 0.2358, 0.3823], ["O", 0.7689, 0.6399, 0.2083], ["O", 0.6538, 0.716, 0.8695], ["O", 0.5773, 0.1822, 0.1664], ["La", 0.7414, 0.4195, 0.8489], ["O", 0.713, 0.0892, 0.5939], ["In", 0.9536, 0.4547, 0.0618], ["O", 0.4367, 0.1974, 0.8129], ["La", 0.6063, 0.778, 0.4423], ["In", 0.7475, 0.2373, 0.1019], ["In", 0.7266, 0.699, 0.0439], ["O", 0.8604, 0.3162, 0.9743], ["O", 0.2245, 0.7414, 0.6209], ["O", 0.1101, 0.5212, 0.9632], ["In", 0.5374, 0.0352, 0.5518], ["In", 0.8507, 0.5861, 0.5422], ["O", 0.0903, 0.0488, 0.7719], ["In", 0.4968, 0.6174, 0.8733], ["O", 0.8814, 0.8224, 0.0838], ["O", 0.8067, 0.7595, 0.6083], ["In", 0.2782, 0.922, 0.0451], ["O", 0.3451, 0.519, 0.1894], ["O", 0.1206, 0.139, 0.2824], ["O", 0.5355, 0.4839, 0.7662], ["O", 0.3493, 0.2706, 0.3053], ["La", 0.5253, 0.9681, 0.1904], ["In", 0.8851, 0.7674, 0.258], ["O", 0.2177, 0.1886, 0.613], ["O", 0.8152, 0.8903, 0.833], ["O", 0.403, 0.4537, 0.5024], ["La", 0.5577, 0.2548, 0.359], ["La", 0.2629, 0.8206, 0.3486], ["La", 0.7993, 0.2721, 0.5773], ["O", 0.4459, 0.182, 0.5232], ["O", 0.1675, 0.0681, 0.027], ["O", 0.2261, 0.6123, 0.3992], ["In", 0.3059, 0.4393, 0.3481], ["In", 0.0629, 0.0736, 0.5948], ["O", 0.6172, 0.3482, 0.9956], ["O", 0.1599, 0.9583, 0.5005], ["O", 0.6462, 0.8743, 0.0571], ["O", 0.042, 0.8546, 0.3086], ["O", 0.4742, 0.7788, 0.2873], ["In", 0.5156, 0.1946, 0.9786], ["O", 0.3752, 0.3287, 0.0222], ["In", 0.1826, 0.5897, 0.1148], ["In", 0.4258, 0.6859, 0.144], ["O", 0.1859, 0.2765, 0.8324], ["In", 0.0112, 0.91, 0.8597], ["O", 0.4272, 0.8226, 0.0307], ["In", 0.7435, 0.4918, 0.3004], ["O", 0.5888, 0.891, 0.6478], ["O", 0.764, 0.5471, 0.6916], ["O", 0.5924, 0.0395, 0.3766], ["La", 0.0343, 0.9965, 0.1665], ["O", 0.8311, 0.3829, 0.1852], ["O", 0.3708, 0.9778, 0.7421], ["La", 0.8015, 0.0415, 0.3859], ["O", 0.5777, 0.4302, 0.2665], ["O", 0.2606, 0.4769, 0.7149], ["O", 0.8373, 0.5725, 0.9488], ["O", 0.9456, 0.03, 0.9725], ["La", 0.0283, 0.7966, 0.5469], ["O", 0.336, 0.5724, 0.9487], ["O", 0.6182, 0.3564, 0.5861], ["In", 0.785, 0.9664, 0.0036], ["O", 0.8654, 0.1118, 0.197], ["O", 0.1602, 0.8361, 0.938], ["In", 0.2591, 0.419, 0.9038], ["O", 0.7499, 0.8635, 0.3342], ["O", 0.9192, 0.9675, 0.5668], ["O", 0.0384, 0.5432, 0.2042], ["La", 0.4298, 0.3223, 0.664], ["O", 0.8831, 0.444, 0.4282], ["O", 0.0778, 0.3087, 0.0943], ["La", 0.521, 0.9042, 0.8764], ["O", 0.4651, 0.6747, 0.5677]]}, "run_times": ["r²SCAN and HSE06 on the channel's crystal in our DFT code (4 atoms): 11 s on 16 vCPUs (Intel Xeon).", "melt, quench and vibrations of the glass with PET-MAD, 6 runs (105 atoms): 1,956 to 1,993 s each on 4 vCPUs (AMD EPYC).", "r²SCAN relaxation of the glass in our DFT code, 6 runs (105 atoms): 412 to 1,468 s each on 16 vCPUs (Intel Xeon).", "levels of the glass in our DFT code, once with HSE06 and twice with dielectric-dependent PBE0, 6 runs (105 atoms): 427 to 1,311 s each on 16 vCPUs (Intel Xeon).", "melt and quench of the insulator on the channel with PET-MAD, 10 runs (287 atoms): 978 to 1,679 s each on 16 vCPUs (AMD EPYC).", "r²SCAN relaxation of the stack in our DFT code, 10 runs (377 atoms): 494 to 1,819 s each on 16 vCPUs (Intel Xeon)."]}